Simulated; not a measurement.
{"formula": "ScMnNiGe2", "space_group": "I-4m2", "property": "electric field gradients and quadrupole couplings", "method": {"name": "r²SCAN", "program": "our DFT code", "known_error": "In our tests on 74 crystals, none a known magnet or with a U, 83 quadrupole couplings lay typically 10% from the measured ones, but small ones can be far off, and in four salts with nearly degenerate d orbitals Fe's Mössbauer splittings were mostly 1.6 to 3 times too large."}, "notes": ["The gradients are for atoms at rest. Vzz is the tensor's principal value of largest size. A coupling is the size of eQVzz/h, for the isotope's tabulated quadrupole moment Q (Stone, IAEA, INDC(NDS)-0833, 2021).", "The gradient at Ni is less sure than the known error says. In our repeats of gradients over 0.3 × 10²¹ V/m² that passed our other checks, our DFT code's and VASP's sizes differed by over a quarter at 17 of 48 sites of Ni and 12 of 44 of Ir, against 4% of all others.", "The remaining notes are on the crystal's structure and ground state.", "r²SCAN can give a metal moments that are too large, or that the real one lacks, and can choose the wrong order."], "caution": "Some of these results are doubtful; see the notes after them.", "values": {"sites": {"Sc": {"Vzz_1e21_V_per_m2": -0.2, "asymmetry": 0.87, "Vzz_axis": "at right angles to c", "isotope": "45Sc", "quadrupole_coupling_size_MHz": 1.06, "highest_NQR_line_MHz": 0.209}, "Mn": {"Vzz_1e21_V_per_m2": -0.5, "asymmetry": 0.72, "isotope": "55Mn", "quadrupole_coupling_size_MHz": 4.01, "highest_NQR_line_MHz": 1.11}, "Ni": {"Vzz_1e21_V_per_m2": 2.25, "asymmetry": 0.47, "isotope": "61Ni", "quadrupole_coupling_size_MHz": 8.8, "highest_NQR_line_MHz": 4.55}, "Ge": {"Vzz_1e21_V_per_m2": -5.52, "asymmetry": 0.56, "isotope": "73Ge", "quadrupole_coupling_size_MHz": 26.1, "highest_NQR_line_MHz": 4.24}}}, "structure": {"cell": {"a": 3.861, "c": 10.58}, "sites": [["Sc", "2a", 0, 0, 0], ["Mn", "2c", 0, 0.5, 0.25], ["Ni", "2d", 0, 0.5, 0.75], ["Ge", "4e", 0, 0, 0.3867]], "relaxed_in": "r²SCAN", "starting_structure": "a guess, made by putting other elements into a known structure and scaling its cell"}, "ground_state": {"method": "r²SCAN", "program": "our DFT code", "energy_above_hull_meV_per_atom": 53, "magnetic_order": "antiferromagnetic"}, "notes_on_the_results": {"notes": ["At Mn, Ni and Ge, a coarser mesh of k-points may change the gradient by up to a quarter, or by 0.04 × 10²¹ V/m² where it is small.", "The gradients are those of the magnetic state, whose order, uneven filling of the orbitals or slight distortion can give a site a gradient or an asymmetry that the structure's symmetry forbids. Where it makes a site's atoms differ, the largest is given. Vzz runs from −0.20 to +0.16 at Sc. An NQR line leaves out the hyperfine field of that order, which would split it.", "Where the asymmetry is near 1, Vzz's sign and axis say little.", "The remaining notes are on the crystal's structure and ground state.", "A non-collinear magnetic order, of which none was calculated, is likely to be lower.", "In its magnetic order, a distortion strains the crystal by up to 0.5% and shifts atoms by up to 0.01 Å, which is averaged out in the structure that is given."]}, "run_times": {"this_property": ["Our DFT code, r²SCAN single point with electric field gradients, 2 runs (20 atoms, spin-polarised): 76 s (320 k-points) and 2.2 min (576 k-points) on 16 vCPUs (AMD EPYC)."]}}